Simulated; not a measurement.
{"material": "amorphous Ta₀.₇Zr₀.₃O₂.₃₅ on SiGe", "family": "amorphous insulators on silicon, germanium and other cubic channels", "design": {"channel": "SiGe", "host": "Ta", "guest": "Zr", "share": 0.3, "nitrogen": 0}, "what": "one cell of amorphous Ta₀.₇Zr₀.₃O₂.₃₅", "formula": "Ta20Zr9O68", "method": "Quenched from the melt with the learned potential PET-MAD, which also gave the vibrations, and relaxed with its cell in r²SCAN (our DFT code). The gap with vibrations is from one snapshot, so its difference from the gap at rest is noisy. A gap is at Γ. It passes over one filled level for every 20 anions, and up to as many empty ones that are spread over fewer than ten atoms. The optical permittivity is from r²SCAN in VASP.", "check_against_measurements": {"summary": "This method failed its check, against internal photoemission from one group on 12 channels and photoemission from seven groups on silicon. Between channels, a change in the insulator's conduction edge over the channel's valence edge was 0.68 eV off (root mean square), where 0.5 was allowed and predicting no change gives 0.70. A change of insulator was 0.69 eV off for electrons, against 0.64, and 0.87 for holes, against 0.92. Without silica, both were about twice as far off as predicting no change. Against internal photoemission, the conduction edges of insulators other than silica lay 0.5 eV too low on silicon, on average, and 0.5 eV too high on germanium. Barriers for holes were 0.7 eV too high on average, and Al₂O₃'s and HfO₂'s on silicon 0.9 to 2.3 eV too high. Nine of the alloy channels weren't compared, SiGe among them. The channel's gap, which the barrier for electrons subtracts, is unchecked, as are the density, the permittivity and the bonds.", "properties": {}}, "caveats": ["By our own rule, a cell is partly crystallised if its cations' strongest Bragg peak is over half a perfect crystal's. Glassy ones have 0.15 to 0.4 of it, and some lie between.", "The hybrid's gaps of these glasses can miss those of real films by about 2 eV either way. Silica's is 9.9 eV against a measured 8.9 (Afanas'ev and Stesmans, 2000)."], "quench_ps": 14.1, "partly_crystallised": false, "density_g_cm3": 6.332, "optical_permittivity_zz": 3.916, "gap_ev": {"r2scan": 3.974, "hse06": 5.038, "dielectric_dependent_pbe0": 5.855, "dielectric_dependent_pbe0_with_vibrations": 5.74}, "cations": {"Ta": {"anions_around": 5.8, "median_bond_angstrom": 1.967}, "Zr": {"anions_around": 6.222, "median_bond_angstrom": 2.114}}, "largest_force_left_ev_angstrom": 0.239, "structure_from_learned_potential": {"lattice_angstrom": [[11.382, 0.0, 0.0], [0.0, 11.382, 0.0], [0.0, 0.0, 11.382]], "sites_fractional": [["O", 0.4144, 0.9226, 0.8138], ["Ta", 0.3659, 0.3097, 0.6812], ["Ta", 0.2613, 0.5794, 0.5385], ["Ta", 0.6145, 0.7306, 0.6353], ["O", 0.5167, 0.8383, 0.5381], ["O", 0.591, 0.3823, 0.4074], ["O", 0.2891, 0.2291, 0.5687], ["Ta", 0.3709, 0.8614, 0.6648], ["O", 0.7148, 0.6095, 0.7016], ["Zr", 0.3953, 0.0651, 0.9115], ["O", 0.7624, 0.5386, 0.0915], ["O", 0.7183, 0.8793, 0.1053], ["Ta", 0.0308, 0.0868, 0.1937], ["O", 0.2324, 0.4098, 0.0273], ["O", 0.4013, 0.9668, 0.3532], ["O", 0.887, 0.5784, 0.5256], ["O", 0.0822, 0.5843, 0.9237], ["Zr", 0.7174, 0.1519, 0.9288], ["O", 0.5305, 0.3085, 0.6421], ["O", 0.8959, 0.042, 0.5932], ["O", 0.6551, 0.0496, 0.5611], ["Ta", 0.8719, 0.5696, 0.715], ["O", 0.1358, 0.7758, 0.1744], ["Zr", 0.3052, 0.0957, 0.4445], ["O", 0.36, 0.4731, 0.6128], ["Zr", 0.6259, 0.2444, 0.5163], ["Ta", 0.9144, 0.1378, 0.4537], ["O", 0.0282, 0.0157, 0.0388], ["O", 0.1696, 0.6854, 0.3903], ["O", 0.0172, 0.5588, 0.1662], ["O", 0.9361, 0.4323, 0.3466], ["O", 0.9745, 0.8206, 0.429], ["O", 0.5792, 0.608, 0.2559], ["O", 0.6486, 0.2999, 0.0073], ["Zr", 0.8821, 0.91, 0.0079], ["Zr", 0.2826, 0.3005, 0.1726], ["O", 0.2435, 0.3735, 0.7837], ["O", 0.6339, 0.9174, 0.3164], ["O", 0.3481, 0.87, 0.076], ["Ta", 0.5366, 0.9729, 0.4386], ["O", 0.5509, 0.7144, 0.0279], ["O", 0.8162, 0.9924, 0.8602], ["O", 0.2036, 0.8499, 0.7157], ["Ta", 0.0093, 0.3683, 0.2067], ["Ta", 0.9747, 0.4058, 0.5074], ["Zr", 0.1248, 0.867, 0.3505], ["Ta", 0.3888, 0.7149, 0.0227], ["O", 0.116, 0.4875, 0.5218], ["O", 0.3516, 0.5406, 0.3914], ["Ta", 0.5378, 0.2373, 0.1101], ["O", 0.3831, 0.1862, 0.0638], ["O", 0.029, 0.0446, 0.3646], ["O", 0.7412, 0.787, 0.5161], ["O", 0.6866, 0.8656, 0.7149], ["O", 0.5671, 0.0873, 0.9762], ["Zr", 0.1805, 0.6102, 0.2348], ["Zr", 0.6937, 0.6941, 0.1358], ["O", 0.8007, 0.6989, 0.2821], ["O", 0.3342, 0.6302, 0.1495], ["O", 0.6205, 0.1381, 0.2095], ["O", 0.4804, 0.7309, 0.725], ["O", 0.3627, 0.5817, 0.9125], ["O", 0.2302, 0.0236, 0.9498], ["Ta", 0.7379, 0.0099, 0.2165], ["O", 0.9217, 0.417, 0.6684], ["Ta", 0.5205, 0.5282, 0.3821], ["O", 0.9343, 0.385, 0.0623], ["O", 0.4592, 0.3547, 0.194], ["O", 0.8629, 0.7252, 0.0288], ["O", 0.2381, 0.764, 0.9331], ["O", 0.864, 0.5221, 0.8699], ["O", 0.0403, 0.837, 0.9292], ["O", 0.7889, 0.0734, 0.3657], ["O", 0.2045, 0.9535, 0.4692], ["O", 0.3942, 0.1939, 0.7999], ["O", 0.0369, 0.2538, 0.495], ["Ta", 0.1205, 0.738, 0.8036], ["Ta", 0.7609, 0.0123, 0.6885], ["Ta", 0.9117, 0.5588, 0.0286], ["O", 0.3178, 0.7277, 0.5638], ["O", 0.9669, 0.7053, 0.7302], ["O", 0.8044, 0.0921, 0.0695], ["O", 0.1671, 0.422, 0.2545], ["O", 0.1682, 0.9886, 0.2039], ["O", 0.5746, 0.6115, 0.509], ["O", 0.9385, 0.2201, 0.2695], ["Ta", 0.8542, 0.7145, 0.4318], ["Ta", 0.1756, 0.8977, 0.0384], ["O", 0.3955, 0.0052, 0.5893], ["Ta", 0.2249, 0.4957, 0.8914], ["O", 0.5025, 0.1455, 0.4358], ["O", 0.1078, 0.2315, 0.1376], ["O", 0.8108, 0.2697, 0.4992], ["O", 0.2727, 0.1986, 0.3096], ["O", 0.1944, 0.6076, 0.7254], ["O", 0.7151, 0.1598, 0.7501], ["O", 0.9038, 0.956, 0.2026]]}, "structure_after_r2scan": {"lattice_angstrom": [[12.231, -0.088, -0.276], [-0.088, 10.703, 0.163], [-0.276, 0.163, 11.083]], "sites_fractional": [["O", 0.3913, 0.8537, 0.8595], ["Ta", 0.3849, 0.3066, 0.6898], ["Ta", 0.2478, 0.5489, 0.4729], ["Ta", 0.6211, 0.7108, 0.5935], ["O", 0.5702, 0.8466, 0.487], ["O", 0.6218, 0.3725, 0.4171], ["O", 0.3116, 0.1824, 0.6132], ["Ta", 0.3519, 0.7907, 0.6892], ["O", 0.7275, 0.6046, 0.691], ["Zr", 0.3758, 0.0315, 0.9124], ["O", 0.7064, 0.6115, 0.0401], ["O", 0.7526, 0.887, 0.0772], ["Ta", 0.0364, 0.1106, 0.1931], ["O", 0.2476, 0.4751, 0.0797], ["O", 0.4263, 0.9775, 0.3453], ["O", 0.8805, 0.5459, 0.5501], ["O", 0.118, 0.5476, 0.8857], ["Zr", 0.6078, 0.1899, 0.8911], ["O", 0.5374, 0.3264, 0.661], ["O", 0.897, 0.0194, 0.578], ["O", 0.6867, 0.0563, 0.5244], ["Ta", 0.8737, 0.5583, 0.7325], ["O", 0.1034, 0.8025, 0.1664], ["Zr", 0.3321, 0.0688, 0.4667], ["O", 0.3289, 0.4371, 0.5886], ["Zr", 0.638, 0.2404, 0.5486], ["Ta", 0.9034, 0.1345, 0.4413], ["O", 0.0414, 0.0443, 0.0293], ["O", 0.1798, 0.6794, 0.3577], ["O", 0.0221, 0.5569, 0.1292], ["O", 0.9471, 0.4696, 0.3685], ["O", 0.9727, 0.7689, 0.4136], ["O", 0.5816, 0.5992, 0.2565], ["O", 0.5582, 0.3219, 0.9993], ["Zr", 0.9068, 0.9173, 0.988], ["Zr", 0.2827, 0.335, 0.2279], ["O", 0.3138, 0.362, 0.8323], ["O", 0.6507, 0.9057, 0.266], ["O", 0.3327, 0.925, 0.0718], ["Ta", 0.5713, 0.9933, 0.3923], ["O", 0.537, 0.7893, 0.0685], ["O", 0.8469, 0.9841, 0.8334], ["O", 0.1918, 0.8313, 0.7142], ["Ta", 0.0044, 0.4002, 0.2232], ["Ta", 0.9801, 0.3931, 0.5411], ["Zr", 0.11, 0.8612, 0.3472], ["Ta", 0.3923, 0.7526, 0.0356], ["O", 0.1136, 0.4872, 0.5419], ["O", 0.3553, 0.4917, 0.3604], ["Ta", 0.4999, 0.2271, 0.1273], ["O", 0.349, 0.211, 0.1017], ["O", 0.0093, 0.0229, 0.3505], ["O", 0.7413, 0.7082, 0.4559], ["O", 0.7084, 0.8514, 0.6759], ["O", 0.518, 0.0808, 0.0125], ["Zr", 0.1793, 0.6291, 0.177], ["Zr", 0.6687, 0.7336, 0.1653], ["O", 0.8254, 0.6483, 0.2306], ["O", 0.3393, 0.6911, 0.1796], ["O", 0.5959, 0.1303, 0.2373], ["O", 0.5006, 0.7211, 0.6918], ["O", 0.4008, 0.5955, 0.9609], ["O", 0.2186, 0.0441, 0.9151], ["Ta", 0.7327, 0.0383, 0.1688], ["O", 0.9466, 0.4004, 0.706], ["Ta", 0.5191, 0.4901, 0.3617], ["O", 0.8704, 0.4055, 0.1297], ["O", 0.4636, 0.3568, 0.2354], ["O", 0.9041, 0.732, 0.002], ["O", 0.2162, 0.746, 0.9864], ["O", 0.8534, 0.5041, 0.8933], ["O", 0.0597, 0.8598, 0.9127], ["O", 0.7899, 0.0876, 0.328], ["O", 0.2127, 0.944, 0.4519], ["O", 0.4526, 0.165, 0.8096], ["O", 0.0314, 0.2355, 0.506], ["Ta", 0.1227, 0.7242, 0.8239], ["Ta", 0.7749, 0.0042, 0.6781], ["Ta", 0.8536, 0.5726, 0.0503], ["O", 0.3063, 0.6852, 0.5516], ["O", 0.978, 0.6873, 0.7433], ["O", 0.718, 0.143, 0.0277], ["O", 0.158, 0.4553, 0.2926], ["O", 0.1676, 0.0133, 0.2055], ["O", 0.5423, 0.5847, 0.5012], ["O", 0.9521, 0.235, 0.2862], ["Ta", 0.8669, 0.6475, 0.3994], ["Ta", 0.1712, 0.9285, 0.0383], ["O", 0.3825, 0.9395, 0.6159], ["Ta", 0.2704, 0.5058, 0.9088], ["O", 0.5078, 0.1457, 0.4745], ["O", 0.1061, 0.2725, 0.1548], ["O", 0.8266, 0.2716, 0.5104], ["O", 0.276, 0.212, 0.3561], ["O", 0.2696, 0.6372, 0.7826], ["O", 0.6948, 0.1509, 0.7347], ["O", 0.8908, 0.0356, 0.1453]]}, "run_times": ["r²SCAN and HSE06 on the channel's crystal in our DFT code (8 atoms): 40 s on 16 vCPUs (AMD EPYC).", "melt, quench and vibrations of the glass with PET-MAD, 6 runs (97 atoms): 1,960 to 2,048 s each on 4 vCPUs (AMD EPYC).", "r²SCAN relaxation of the glass in our DFT code, 6 runs (97 atoms): 258 to 1,275 s each on 16 vCPUs (AMD EPYC, Intel Xeon).", "levels of the glass in our DFT code, once with HSE06 and twice with dielectric-dependent PBE0, 6 runs (97 atoms): 197 to 772 s each on 16 vCPUs (AMD EPYC, Intel Xeon).", "melt and quench of the insulator on the channel with PET-MAD, 10 runs (218 atoms): 694 to 1,165 s each on 16 vCPUs (AMD EPYC, Intel Xeon).", "r²SCAN relaxation of the stack in our DFT code, 10 runs (218 atoms): 186 to 633 s each on 16 vCPUs (AMD EPYC, Intel Xeon)."]}